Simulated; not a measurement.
{"formula": "Zr7P4", "space_group": "C2/m", "property": "surface energy and work function", "of": {"face": "(0 0 1)", "terminations": ["Zr, with Zr at 0.33 Å and P at 0.44 Å beneath it as cut", "Zr, with Zr at 0.53 Å and P at 0.80 Å beneath it as cut"]}, "method": {"name": "r²SCAN on a slab", "program": "dft", "known_error": "In our r²SCAN tests, work functions were 0.2 eV too low on average and up to 0.7 (37 faces of 16 crystals), and five elements' mean surface energies within 21% of measurement; compounds' are untested."}, "notes": ["The surface stress is rough: in our test on one face of a metal, it went from 0.8 to 1.9 N/m with the mesh and the thickness.", "The cut breaks 27.8 Zr–Zr (3.10 to 3.68 Å) and 17.4 Zr–P (2.67 to 3.33 Å) bonds per nm², for the two new faces together.", "The slab's two sides differ, so its energy and stress are their means, and any pair of numbers is in the order of the terminations.", "The slab is bare and stoichiometric. A learned potential (PET-OMat) chose its cut and starting positions, from which r²SCAN relaxed it, with its middle held. A reconstruction may have been missed, and no other thickness was tried."], "values": {"mean_surface_energy_J_per_m2": 1.69, "work_function_eV": [3.57, 3.54], "mean_tensile_surface_stress_averaged_over_directions_N_per_m": 3.3, "outer_atoms_move_out_from_slab_middle_A": [{"Zr": 0.02}, {"Zr": -0.17}]}, "structure": {"cell": {"a": 15.841, "b": 3.627, "c": 14.821, "beta": 104.94}, "sites": [["Zr", "2a", 0, 0, 0], ["Zr", "2d", 0, 0.5, 0.5], ["Zr", "4i", 0.0042, 0, 0.6669], ["Zr", "4i", 0.1767, 0, 0.5421], ["Zr", "4i", 0.1951, 0, 0.3102], ["Zr", "4i", 0.2046, 0, 0.7964], ["Zr", "4i", 0.3402, 0, 0.03], ["Zr", "4i", 0.4315, 0, 0.8334], ["P", "4i", 0.0628, 0, 0.8526], ["P", "4i", 0.1777, 0, 0.1112], ["P", "4i", 0.3693, 0, 0.3406], ["P", "4i", 0.3741, 0, 0.6008]], "relaxed_in": "r²SCAN", "starting_structure": "a calculated one from the Materials Project", "slab": {"atoms": 22, "thickness_A": 14.3, "surface_cell": {"a": 3.63, "b": 8.13, "gamma": 102.9}}}, "ground_state": {"method": "r²SCAN", "program": "dft", "energy_above_hull_meV_per_atom": 0, "magnetic_order": "none"}, "run_times": {"this_property": ["The learned potential PET-OMat, first guess at the structure, which DFT may not use (22 atoms): 11 s on 4 vCPUs (AMD EPYC).", "The learned potential PET-OMat, screening and relaxations of candidate slabs, 4 runs: from 8 s (at most 112 atoms) to 4.1 min (at most 112 atoms, 12 faces) on 16 vCPUs (AMD EPYC), summing to 6.6 min.", "r²SCAN relaxation in a fixed cell, 3 runs (cell with vacuum): from 67 s (22 atoms, 50 k-points, 6 steps) to 5.6 min (132 atoms, 9 k-points, 7 steps) on 16 vCPUs (Intel Xeon), summing to 7.9 min.", "r²SCAN single point, 6 runs: from 87 s (22 atoms, 105 k-points, cell with vacuum) to 6.4 min (132 atoms, 16 k-points, cell with vacuum) on 16 vCPUs (Intel Xeon), summing to 16 min.", "Together these used 8.0 vCPU-hours.", "These runs were for 3 cuts of its faces together."]}}